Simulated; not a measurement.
{"formula": "CoPtF6", "space_group": "R-3", "property": "relaxed structure and formation energy", "method": {"name": "r²SCAN+U (U = 2.3 eV on Co)", "program": "our DFT code", "known_error": "On oxides and halides with a U in our tests, it missed measured formation enthalpies by 0.03 eV per atom and volumes by 1% on average. Its competing phases and elements may have used one too. Put on one zero, their energies agreed within 0.13 meV per atom in nine of ten, but about one magnetic run in fifty ended in another state."}, "notes": ["A learned potential took the relaxation's first steps, and DFT finished it. No distortion of lower symmetry was looked for, except any that an order of spins or orbitals brings, so the crystal may be unstable against one.", "The values with spin–orbit coupling rest on a further run, with no atom moved and the spins started along c. All the others leave it out. In our tests on six compounds, our DFT code and VASP differed by 0.01 eV per atom on average in the coupling's effect on the formation energy.", "The hull is built from a list of measured and predicted phases of these elements, in the same method. Most of those were relaxed by a learned potential and then loosely by DFT, which in a few left the potential's cell as it was.", "The energies of the metals with a U, and of O₂, F₂ and Cl₂, each have a shift that is fitted to measured formation enthalpies.", "In our tests on fluorides of Cr and Co, the method favoured the metal's higher valence by about 0.2 eV per metal atom, which bears on the energy above the hull.", "The formation energy is relative to Co's fitted energy, fcc Pt and F₂'s fitted energy.", "Our list of phases has no other structure of this formula, so none was compared.", "In our tests on five chlorides and bromides, the gap in r²SCAN with a U was up to 1.5 eV too narrow. We have tested no fluoride, whose gap may be several eV too narrow.", "r²SCAN+U can choose the wrong magnetic order, or give one to a crystal that really has none."], "caution": "Some of these results are doubtful; see the notes after them.", "values": {"formation_energy_eV_per_atom": -1.885, "energy_above_hull_meV_per_atom": 0, "band_gap_eV": 2.49, "gap_is_direct": false, "least_direct_gap_eV": 2.52, "density_g_per_cm3": 6.19, "volume_Å3_per_atom": 12.33, "magnetic_order": "ferromagnetic", "kind_of_order_is_decided_in_this_method": true, "net_moment_μB_per_formula_unit": 3.0, "formation_energy_with_spin_orbit_eV_per_atom": -1.904, "band_gap_with_spin_orbit_eV": 2.45, "dimensions_of_bonding": 3, "is_polar": false, "nearest_neighbours_Å": {"Pt–F": 1.95, "Co–F": 2.02}, "neighbours": {"Co": "6 F at 2.02 Å [CoF₆ octahedron]", "Pt": "6 F at 1.95 Å [PtF₆ octahedron]", "F": "1 Pt at 1.95 Å and 1 Co at 2.02 Å (Pt–F–Co 136°)"}, "shortest_distances_of_other_pairs_Å": {"Co–Pt": 3.68}, "lowest_mixture_of_other_formulas": [{"formula": "PtF4", "space_group": "Fdd2", "share_of_atoms": 0.625, "formation_energy_eV_per_atom": -1.457, "structure_is_from": "the Materials Project"}, {"formula": "CoF2", "space_group": "P4_2/mnm", "share_of_atoms": 0.375, "formation_energy_eV_per_atom": -2.363, "structure_is_from": "the Materials Project"}], "energy_above_that_mixture_meV_per_atom": -88}, "measured": ["Measured at an unlisted temperature: a = 5.000 Å and c = 13.810 Å (Wilhelm and Hoppe, Zeitschrift für anorganische und allgemeine Chemie 414, 130, 1975; COD 1536613). The relaxed volume is 1.0% smaller. In the measured cell, the relaxed fractional coordinates put every atom within 0.17 Å of its measured place. One Pt atom's 6 nearest F in the measured crystal lie at a mean of 1.89 Å, and in the relaxed one the same atoms lie at a mean of 1.95 Å. Either the calculation or the measurement may be at fault, since published coordinates are often much less sure than the cell.", "Measured: density 6.09 g/cm³ (LiSbF6 type, powder).", "Measured: volume 12.46 Å³/atom (diffraction)."], "structure": {"cell": {"a": 4.997, "c": 13.691}, "sites": [["Co", "3a", 0, 0, 0], ["Pt", "3b", 0, 0, 0.5], ["F", "18f", 0.0087, 0.3542, 0.2487]], "relaxed_in": "r²SCAN+U (U = 2.3 eV on Co)", "before_relaxation": {"source": "a measured one from the Crystallography Open Database", "space_group": "R-3", "cell": {"a": 5, "c": 13.81}, "sites": [["Co", "3a", 0, 0, 0], ["Pt", "3b", 0, 0, 0.5], ["F", "18f", 0.0143, 0.3897, 0.2497]]}}, "notes_on_the_results": {"notes": ["Through its 6 F, Co shares corners with 6 Pt. Through its 6 F, Pt shares corners with 6 Co.", "The relaxed crystal is itself among the listed phases, one from the Materials Project, and the Materials Project or the COD lists a sample in its space group.", "Occupations of the d shells' natural orbitals, out of 1 for each spin, with U = 2.3 eV on Co: Co, majority 1.00 × 3, 0.98 × 2 and minority 0.99 × 2, 0.09 × 2, 0.04.", "The electrons with a U may settle in several states, and this is the lowest that a search found in this cell.", "The band gap runs from the top of the valence bands at the zone-boundary point k = (0, 0.5, 1) in the minority spin to the bottom of the conduction bands at the zone-boundary point k = (0, 0.5, 1) in the other. The least direct gap within one spin lies at the zone-boundary point k = (0, 0.5, 1). Here k is in the reciprocal axes of the conventional cell."]}, "run_times": {"relaxation_and_ground_state": ["Our DFT code, r²SCAN+U single point, 14 runs: from 5 s (8 atoms, 98 k-points, light settings) to 20 s (8 atoms, 432 k-points, spin-polarised) on 4 vCPUs (AMD EPYC), summing to 2.0 min.", "Our DFT code, r²SCAN+U single point, 4 runs (spin-polarised): from 9 s (16 atoms, 64 k-points, light settings) to 28 s (16 atoms, 256 k-points) on 16 vCPUs (AMD EPYC), summing to 70 s.", "Our DFT code, r²SCAN+U search for the lowest filling of the orbitals, 2 runs (8 atoms, 3×3×3 k-mesh, spin-polarised, light settings): 5 to 16 s each on 4 vCPUs (AMD EPYC).", "Our DFT code, r²SCAN+U relaxation (8 atoms, 98 k-points, spin-polarised, 7 steps): 13 s on 4 vCPUs (AMD EPYC).", "Our DFT code, r²SCAN+U single point with band energies, 3 runs (8 atoms, 8×8×8 k-mesh, spin-polarised): from 9 s (bands at 49 k-points) to 14 s (bands at 138 k-points) on 16 vCPUs (AMD EPYC), summing to 32 s.", "Our DFT code, r²SCAN+U single point with band energies (8 atoms, 4×4×4 k-mesh, bands at 11 k-points, spin-polarised): 9 s on 4 vCPUs (AMD EPYC).", "Our DFT code, r²SCAN+U+SOC single point with band energies (8 atoms, 4×4×4 k-mesh, bands at 11 k-points): 30 s on 4 vCPUs (AMD EPYC).", "Together these used 40 vCPU-minutes."]}}